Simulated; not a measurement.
{"formula": "Sc2Ag4In", "space_group": "R-3m", "property": "optical response and colour of a metal", "method": {"name": "r²SCAN", "program": "dft", "known_error": "In our tests on 21 metals, its reflectance near 633 nm missed the measured one by 4 percentage points in the median, but by 19 to 28 in copper, TiN and AuAl₂, and in an earlier test by 38 in VN."}, "notes": ["The spectrum is that of independent particles, without local fields or spin–orbit coupling. The free electrons' damping isn't calculated, but taken as 0.1 eV. The transitions between bands are smeared by 0.1 eV, and their lifetimes, which would smooth peaks and dips, are left out.", "A reflectance is a flat surface's at normal incidence, and the colour is that of its mirror reflection in daylight. They and ε are means over polarisations. The film is free-standing and has that mean ε, and the sunlight is AM1.5G. The sphere is far smaller than the wavelength, and a value for a range is a mean over photon energy.", "r²SCAN puts the filled d bands of Ag too high, so any transitions from them begin too low, in a true metal by some tenths of an eV.", "The lowest plasmon is taken as the first energy at which ε₁ rises through zero with an ε₂ under 2, or under 5 if that zero is sharp. The strongest peak of energy loss can lie far higher. Over 8 eV ε₁ often grazes zero, so the plasmon can be many eV wide, and another zero could have counted. Its energy hasn't been tested against measurement."], "structure": {"cell": {"a": 4.785, "c": 20.387}, "sites": [["Sc", "6c", 0, 0, 0.279], ["Ag", "6c", 0, 0, 0.14], ["Ag", "6c", 0, 0, 0.4309], ["In", "3a", 0, 0, 0]], "relaxed_in": "r²SCAN", "starting_structure": "a calculated one from the Alexandria database"}, "values": {"unscreened_plasma_energy_of_free_electrons_eV": 4.48, "least_unscreened_plasma_energy_over_polarisations_eV": 4.22, "polarisation_of_plasmon_and_onset": "none, as they are those of the mean ε", "lowest_plasmon_eV": 10.45, "interband_onset_eV": null, "reflectance_percent": {"450 nm": 47, "550 nm": 50, "633 nm": 50, "650 nm": 50}, "permittivity_at_633_nm": {"ε1": -0.59, "ε2": 16}, "interband_ε2": {"0.5 eV": 65, "0.75 eV": 37, "1 eV": 19, "1.25 eV": 16, "1.5 eV": 15, "2 eV": 15, "3 eV": 9.8, "5 eV": 7.0}, "plasmonic_quality_−ε1/ε2_at_633_nm": 0.04, "colour_CIELAB": {"L*": 76, "a*": -2, "b*": 3, "C*": 3}, "sunlight_absorbed_by_an_opaque_piece_percent": 43, "daylight_through_a_10_nm_film_percent": 30, "width_of_hyperbolic_range_eV": 0.0, "absorption_of_a_small_sphere_in_water_um2_per_um3": {"400 to 700 nm": 20, "700 to 1350 nm": 8.1}, "mean_interband_ε2_from_800_to_2500_nm": 27}, "ground_state": {"method": "r²SCAN", "program": "dft", "energy_above_hull_meV_per_atom": 77, "magnetic_order": "none"}, "notes_on_the_results": {"notes": ["The free electrons' plasma energy is 4.48 eV (4.6 across c and 4.2 along c). The mean ε₁ first rises through zero at 1.74 eV, but with an ε₂ of 15 that is too damped to count as a plasmon. The lowest zero that is sharp, or has little loss, is the plasmon at 10.45 eV.", "Up to 8 eV, the mean ε₂ of the transitions between bands has a local peak of 11 at 4.1 eV. It is already over 1 at 0.3 eV, the lowest energy that is looked at, so no onset is given. A clear window, in which it stays under 1 just above the plasmon, is looked for only where the plasmon lies under 5 eV.", "The absorption of a small sphere of it in water has no strong, clear peak between 0.5 and 5 eV, but rises to 73 μm² per μm³ by 5 eV. The sphere's plasmon needs ε₁ near −3.5 and a small ε₂.", "From 3.08 eV to 4.13 eV, ε₁ is negative for one polarisation and positive for another, and that is the widest of several such stretches. But to count as hyperbolic it has to be larger in size than ε₂ in both, and no such range is 0.05 eV wide. Within that stretch it comes nearest at 3.39 eV, where ε is 2.0 + 8.2i across c and −1.9 + 7.9i along c."]}, "run_times": {"this_property": ["r²SCAN single point with independent-particle optics (7 atoms, 500 k-points, 107 bands, k·p interpolation between the k-points): 94 s on 4 vCPUs (Intel Xeon)."]}}